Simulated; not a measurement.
{"series": "Crystals in R-3 with 1+1+6 Pd and 6 X in the primitive cell: Hall coefficients", "what_changes": "the element X, and at times its site or the structure's type", "about": "These values are gathered from the members' own records, and the series may have further members that aren't given here. A pair of members is compared in the methods that have both. The methods disagree on it if two put it in opposite orders, each by more than any stated margin, and it's otherwise too close to tell if one is within that margin. Signs are counted likewise. A percentage is null where the mean size is within the margin. Agreement between methods doesn't show that they're right.", "quantities": [{"quantity": "the mean weak-field Hall coefficient at 295 K, for equal mean free paths, in 1e-10 m³/C", "methods_and_checks": ["Plane-wave PAW DFT, on perfect crystals at zero pressure, some of which may really be disordered, or stable only at another pressure or temperature. The main method is r²SCAN. Every method takes the main one's 0 K lattice. The transport is semiclassical, and the scattering isn't calculated: all states are assumed to have equal paths. The mean is a third of the Hall tensor's trace, and is negative for electrons. Our Hall coefficients missed their lab check, which was fixed beforehand for equal paths. In 15 nonmagnetic compounds at room temperature, two of them silicides and none an aluminide, the main method's differed from the measured ones by a median 59%, with one sign wrong, and 5 of 14 elements' signs were wrong too. For equal times the compounds' differed by 57%, with no sign wrong. With the phonons' own scattering they differed by 39%, with no sign wrong, in the 14 that gave a value. Most of the measurements are of films or were read off figures, and three doubtful ones were left out. Other studies of three of our worst misses, which we looked for only afterwards, differ from those used by up to tenfold and lie nearer to ours, so these figures may overstate our errors up to twofold."], "members": [{"member": "Y3Pd4 (R-3)", "note": "In HSE06 the program warned of a possible lower state, with a gap or unpaired spins, though true metals can get that warning too. None was searched for. The mean Hall coefficient's sign depends on the scattering: r²SCAN's for equal paths is the opposite of that for equal times, and so may be wrong. In r²SCAN its bands' parts of the mean Hall coefficient for equal paths nearly cancel, so unequal scattering could change even its sign. In LAK the Hall tensor's terms change sharply with energy, which our row of energies may not resolve, so at 295 K it may be 10% off or more.", "r²SCAN": 0.716, "PBEsol": 0.795, "LAK": 0.424, "HSE06": 2.37, "r²SCAN with spin–orbit coupling": 0.67}, {"member": "Zr3Pd4 (R-3)", "note": "In HSE06 the program warned of a possible lower state, with a gap or unpaired spins, though true metals can get that warning too. None was searched for. For a field along at least one axis, the Hall coefficient's sign depends on the scattering.", "r²SCAN": 3.98, "PBEsol": 3.56, "LAK": 4.03, "HSE06": 4.19, "r²SCAN with spin–orbit coupling": 4.08}, {"member": "La3Pd4 (R-3)", "note": "In HSE06 the program warned of a possible lower state, with a gap or unpaired spins, though true metals can get that warning too. None was searched for. The mean Hall coefficient's sign depends on the scattering: r²SCAN's for equal paths is the opposite of that for equal times, and so may be wrong. In r²SCAN its bands' parts of the mean Hall coefficient for equal paths nearly cancel, so unequal scattering could change even its sign. In r²SCAN its ρλ differs 2.1-fold between directions, so a polycrystal's Hall coefficient can lie far from this mean. In r²SCAN, PBEsol, LAK and r²SCAN with spin–orbit coupling the Hall tensor's terms change sharply with energy, which our row of energies may not resolve, so at 295 K it may be 10% off or more.", "r²SCAN": -0.74, "PBEsol": -0.706, "LAK": -1.34, "HSE06": -1.08, "r²SCAN with spin–orbit coupling": -0.672}, {"member": "Lu3Pd4 (R-3)", "note": "In HSE06 the program warned of a possible lower state, with a gap or unpaired spins, though true metals can get that warning too. None was searched for. The mean Hall coefficient's sign depends on the scattering: r²SCAN's for equal paths is the opposite of that for equal times, and so may be wrong. In r²SCAN its bands' parts of the mean Hall coefficient for equal paths nearly cancel, so unequal scattering could change even its sign.", "r²SCAN": 1.69, "PBEsol": 1.52, "LAK": 1.79, "HSE06": 2.29, "r²SCAN with spin–orbit coupling": 1.79}], "agreement": {"margin": 0.05, "all methods": {"on_each_member's_sign": {"agree": 4, "disagree": 0}, "on_each_pair's_order": {"agree": 5, "disagree": 1}}, "PBEsol against r²SCAN": {"on_each_member's_sign": {"agree": 4, "disagree": 0}, "on_each_pair's_order": {"agree": 6, "disagree": 0}, "mean_difference": -0.119, "mean_absolute_difference_as_percent_of_the_mean_size": 9.9, "mean_absolute_difference_in_changes_between_members_as_percent_of_their_mean_size": 11.2}, "LAK against r²SCAN": {"on_each_member's_sign": {"agree": 4, "disagree": 0}, "on_each_pair's_order": {"agree": 6, "disagree": 0}, "mean_difference": -0.185, "mean_absolute_difference_as_percent_of_the_mean_size": 14.6, "mean_absolute_difference_in_changes_between_members_as_percent_of_their_mean_size": 16.1}, "HSE06 against r²SCAN": {"on_each_member's_sign": {"agree": 4, "disagree": 0}, "on_each_pair's_order": {"agree": 5, "disagree": 1}, "mean_difference": 0.531, "mean_absolute_difference_as_percent_of_the_mean_size": 39.3, "mean_absolute_difference_in_changes_between_members_as_percent_of_their_mean_size": 42.1}, "r²SCAN with spin–orbit coupling against r²SCAN": {"on_each_member's_sign": {"agree": 4, "disagree": 0}, "on_each_pair's_order": {"agree": 6, "disagree": 0}, "mean_difference": 0.0555, "mean_absolute_difference_as_percent_of_the_mean_size": 4.4, "mean_absolute_difference_in_changes_between_members_as_percent_of_their_mean_size": 3.1}}}, {"quantity": "the mean weak-field Hall coefficient at 295 K, for equal relaxation times, in 1e-10 m³/C", "methods_and_checks": ["Plane-wave PAW DFT, on perfect crystals at zero pressure, some of which may really be disordered, or stable only at another pressure or temperature. The main method is r²SCAN. Every method takes the main one's 0 K lattice. The transport is semiclassical, and the scattering isn't calculated: all states are assumed to have equal times. The mean is a third of the Hall tensor's trace, and is negative for electrons. Our Hall coefficients missed their lab check, which was fixed beforehand for equal paths. In 15 nonmagnetic compounds at room temperature, two of them silicides and none an aluminide, the main method's differed from the measured ones by a median 59%, with one sign wrong, and 5 of 14 elements' signs were wrong too. For equal times the compounds' differed by 57%, with no sign wrong. With the phonons' own scattering they differed by 39%, with no sign wrong, in the 14 that gave a value. Most of the measurements are of films or were read off figures, and three doubtful ones were left out. Other studies of three of our worst misses, which we looked for only afterwards, differ from those used by up to tenfold and lie nearer to ours, so these figures may overstate our errors up to twofold."], "members": [{"member": "Y3Pd4 (R-3)", "note": "In HSE06 the program warned of a possible lower state, with a gap or unpaired spins, though true metals can get that warning too. None was searched for. The mean Hall coefficient's sign depends on the scattering: r²SCAN's for equal paths is the opposite of that for equal times, and so may be wrong. In r²SCAN its bands' parts of the mean Hall coefficient for equal paths nearly cancel, so unequal scattering could change even its sign. In LAK the Hall tensor's terms change sharply with energy, which our row of energies may not resolve, so at 295 K it may be 10% off or more.", "r²SCAN": -0.921, "PBEsol": -0.767, "LAK": -1.46, "HSE06": -0.748, "r²SCAN with spin–orbit coupling": -1.05}, {"member": "Zr3Pd4 (R-3)", "note": "In HSE06 the program warned of a possible lower state, with a gap or unpaired spins, though true metals can get that warning too. None was searched for. For a field along at least one axis, the Hall coefficient's sign depends on the scattering.", "r²SCAN": 1.18, "PBEsol": 1.33, "LAK": 1.1, "HSE06": 0.761, "r²SCAN with spin–orbit coupling": 1.33}, {"member": "La3Pd4 (R-3)", "note": "In HSE06 the program warned of a possible lower state, with a gap or unpaired spins, though true metals can get that warning too. None was searched for. The mean Hall coefficient's sign depends on the scattering: r²SCAN's for equal paths is the opposite of that for equal times, and so may be wrong. In r²SCAN its bands' parts of the mean Hall coefficient for equal paths nearly cancel, so unequal scattering could change even its sign. In r²SCAN its ρλ differs 2.1-fold between directions, so a polycrystal's Hall coefficient can lie far from this mean. In r²SCAN, PBEsol, LAK and r²SCAN with spin–orbit coupling the Hall tensor's terms change sharply with energy, which our row of energies may not resolve, so at 295 K it may be 10% off or more.", "r²SCAN": 3.11, "PBEsol": 2.92, "LAK": 2.7, "HSE06": 2.78, "r²SCAN with spin–orbit coupling": 2.64}, {"member": "Lu3Pd4 (R-3)", "note": "In HSE06 the program warned of a possible lower state, with a gap or unpaired spins, though true metals can get that warning too. None was searched for. The mean Hall coefficient's sign depends on the scattering: r²SCAN's for equal paths is the opposite of that for equal times, and so may be wrong. In r²SCAN its bands' parts of the mean Hall coefficient for equal paths nearly cancel, so unequal scattering could change even its sign.", "r²SCAN": -1.45, "PBEsol": -1.63, "LAK": -1.71, "HSE06": -1.31, "r²SCAN with spin–orbit coupling": -1.21}], "agreement": {"margin": 0.05, "all methods": {"on_each_member's_sign": {"agree": 4, "disagree": 0}, "on_each_pair's_order": {"agree": 6, "disagree": 0}}, "PBEsol against r²SCAN": {"on_each_member's_sign": {"agree": 4, "disagree": 0}, "on_each_pair's_order": {"agree": 6, "disagree": 0}, "mean_difference": -0.0165, "mean_absolute_difference_as_percent_of_the_mean_size": 10.1, "mean_absolute_difference_in_changes_between_members_as_percent_of_their_mean_size": 8.6}, "LAK against r²SCAN": {"on_each_member's_sign": {"agree": 4, "disagree": 0}, "on_each_pair's_order": {"agree": 6, "disagree": 0}, "mean_difference": -0.322, "mean_absolute_difference_as_percent_of_the_mean_size": 19.4, "mean_absolute_difference_in_changes_between_members_as_percent_of_their_mean_size": 9.7}, "HSE06 against r²SCAN": {"on_each_member's_sign": {"agree": 4, "disagree": 0}, "on_each_pair's_order": {"agree": 6, "disagree": 0}, "mean_difference": -0.109, "mean_absolute_difference_as_percent_of_the_mean_size": 15.9, "mean_absolute_difference_in_changes_between_members_as_percent_of_their_mean_size": 14.2}, "r²SCAN with spin–orbit coupling against r²SCAN": {"on_each_member's_sign": {"agree": 4, "disagree": 0}, "on_each_pair's_order": {"agree": 6, "disagree": 0}, "mean_difference": -0.0522, "mean_absolute_difference_as_percent_of_the_mean_size": 14.8, "mean_absolute_difference_in_changes_between_members_as_percent_of_their_mean_size": 15.3}}}, {"quantity": "the transverse magnetoresistance at 295 K, in 10 T and for a path of 10 nm, in %", "methods_and_checks": ["Plane-wave PAW DFT, on perfect crystals at zero pressure, some of which may really be disordered, or stable only at another pressure or temperature. The main method is r²SCAN. Every method takes the main one's 0 K lattice. The transport is semiclassical, and the scattering isn't calculated: all states are assumed to have equal paths. It's a mean over three axes at right angles, and has no lab check."], "members": [{"member": "Y3Pd4 (R-3)", "note": "In HSE06 the program warned of a possible lower state, with a gap or unpaired spins, though true metals can get that warning too. None was searched for.", "r²SCAN": 3.1, "PBEsol": 3.2, "LAK": 3.0, "HSE06": 2.9, "r²SCAN with spin–orbit coupling": 2.8}, {"member": "Zr3Pd4 (R-3)", "note": "In HSE06 the program warned of a possible lower state, with a gap or unpaired spins, though true metals can get that warning too. None was searched for.", "r²SCAN": 3.0, "PBEsol": 3.1, "LAK": 2.9, "HSE06": 2.7, "r²SCAN with spin–orbit coupling": 2.8}, {"member": "La3Pd4 (R-3)", "note": "In HSE06 the program warned of a possible lower state, with a gap or unpaired spins, though true metals can get that warning too. None was searched for.", "r²SCAN": 3.7, "PBEsol": 3.7, "LAK": 3.7, "HSE06": 3.5, "r²SCAN with spin–orbit coupling": 3.4}, {"member": "Lu3Pd4 (R-3)", "note": "In HSE06 the program warned of a possible lower state, with a gap or unpaired spins, though true metals can get that warning too. None was searched for.", "r²SCAN": 2.6, "PBEsol": 2.7, "LAK": 2.5, "HSE06": 2.4, "r²SCAN with spin–orbit coupling": 2.4}], "agreement": {"margin": 0.01, "all methods": {"on_each_member's_sign": {"agree": 4, "disagree": 0}, "on_each_pair's_order": {"agree": 5, "disagree": 0, "too_close_to_tell": 1}}, "PBEsol against r²SCAN": {"on_each_member's_sign": {"agree": 4, "disagree": 0}, "on_each_pair's_order": {"agree": 6, "disagree": 0}, "mean_difference": 0.075, "mean_absolute_difference_as_percent_of_the_mean_size": 2.4, "mean_absolute_difference_in_changes_between_members_as_percent_of_their_mean_size": 8.8}, "LAK against r²SCAN": {"on_each_member's_sign": {"agree": 4, "disagree": 0}, "on_each_pair's_order": {"agree": 6, "disagree": 0}, "mean_difference": -0.075, "mean_absolute_difference_as_percent_of_the_mean_size": 2.4, "mean_absolute_difference_in_changes_between_members_as_percent_of_their_mean_size": 8.8}, "HSE06 against r²SCAN": {"on_each_member's_sign": {"agree": 4, "disagree": 0}, "on_each_pair's_order": {"agree": 6, "disagree": 0}, "mean_difference": -0.225, "mean_absolute_difference_as_percent_of_the_mean_size": 7.3, "mean_absolute_difference_in_changes_between_members_as_percent_of_their_mean_size": 8.8}, "r²SCAN with spin–orbit coupling against r²SCAN": {"on_each_member's_sign": {"agree": 4, "disagree": 0}, "on_each_pair's_order": {"agree": 5, "disagree": 0, "too_close_to_tell": 1}, "mean_difference": -0.25, "mean_absolute_difference_as_percent_of_the_mean_size": 8.1, "mean_absolute_difference_in_changes_between_members_as_percent_of_their_mean_size": 11.8}}}]}